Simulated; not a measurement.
{"formula": "Ba3MgPtO6", "space_group": "R-3c", "property": "Seebeck coefficient against doping and temperature", "of": {"carriers": "electrons"}, "method": {"name": "Boltzmann equation at a constant relaxation time, on HSE06's bands with spin–orbit coupling, as our own script fitted them to its levels and r²SCAN's", "program": "The DFT code and BoltzTraP2 26.3.1", "known_error": "In our only tests with gaps over 1 eV in r²SCAN, on three oxides and TiCoSb, whose gaps reach 2.2 eV, it fell short of all 14 measured coefficients, typically by a third."}, "notes": ["BoltzTraP2 interpolated the bands from 41 k-points that symmetry leaves distinct, and misses further points near the edges by about 3 meV.", "Each mass is that of one parabolic band with as many electrons and the same conductivity or Seebeck coefficient.", "The values without an axis are for grains of all orientations side by side.", "While one sign of carrier conducts, the coefficient depends on how the relaxation time changes with energy, and not on its length. The second set of values has scattering in proportion to the density of states, which in doped crystals missed measurements by more, nearly always falling short, and sometimes had the wrong sign.", "Doping only moves the Fermi level in the static crystal's bands, which is crude at 10²¹ per cm³. Phonon drag and polarons are left out, and whether the crystal can be so doped or so heated isn't calculated.", "The remaining notes are on the crystal's structure and ground state.", "In our tests on compounds of Rh, Ir, Pd, Pt or Au with oxygen or a halogen, the gap in r²SCAN was typically 30 to 50% narrower than HSE06's, which may itself be too wide.", "With spin–orbit coupling a gap in r²SCAN is usually too narrow, so it needn't be nearer the real one than the gap without."], "caution": "Some of these results are doubtful; see the notes after them.", "structure": {"cell": {"a": 10.156, "c": 11.356}, "sites": [["Ba", "18e", 0.3633, 0, 0.25], ["Mg", "6a", 0, 0, 0.25], ["Pt", "6b", 0, 0, 0], ["O", "36f", 0.0172, 0.1619, 0.3836]], "relaxed_in": "r²SCAN", "starting_structure": "a guess, made by putting other elements into another crystal's structure, and relaxing or resizing it with learned potentials"}, "values": {"net_doping_per_cm3": [1e+18, 1e+19, 1e+20, 1e+21], "seebeck_coefficient_microvolt_per_K": {"300 K": [-778, -580, -382, -190], "600 K": [-839, -640, -442, -244], "900 K": [-860, -662, -463, -264]}, "seebeck_coefficient_with_scattering_by_density_of_states_microvolt_per_K": {"300 K": [-728, -529, -332, -149], "600 K": [-819, -620, -423, -229], "900 K": [-856, -659, -461, -264]}, "seebeck_coefficient_by_axis_microvolt_per_K": {"a": {"300 K": [-777, -578, -380, -186], "600 K": [-836, -638, -439, -241], "900 K": [-858, -659, -461, -261]}, "c": {"300 K": [-781, -582, -385, -197], "600 K": [-843, -645, -447, -249], "900 K": [-864, -666, -468, -268]}}, "conductivity_over_relaxation_time_1e18_per_ohm_m_s": {"300 K": [0.0036, 0.036, 0.35, 3.3], "600 K": [0.0026, 0.025, 0.25, 2.4], "900 K": [0.002, 0.02, 0.2, 1.9]}, "conductivity_over_relaxation_time_by_axis_1e18_per_ohm_m_s": {"a": {"300 K": [0.0035, 0.035, 0.35, 3.2], "600 K": [0.0024, 0.024, 0.24, 2.3], "900 K": [0.0019, 0.019, 0.19, 1.8]}, "c": {"300 K": [0.0037, 0.037, 0.37, 3.4], "600 K": [0.0028, 0.028, 0.28, 2.6], "900 K": [0.0022, 0.022, 0.22, 2.1]}}, "fermi_level_above_the_conduction_band_bottom_eV": {"300 K": [-0.17, -0.12, -0.06, 0.01], "600 K": [-0.41, -0.29, -0.17, -0.04], "900 K": [-0.65, -0.47, -0.29, -0.11]}, "conductivity_mass_in_electron_masses": {"300 K": [7.9, 7.9, 8.0, 8.6], "600 K": [11, 11, 11, 12], "900 K": [14, 14, 14, 15]}, "seebeck_mass_in_electron_masses": {"300 K": [9.1, 9.1, 9.0, 8.8], "600 K": [7.2, 7.2, 7.2, 7.0], "900 K": [5.7, 5.7, 5.7, 5.5]}, "highest_power_factor_over_relaxation_time_1e10_W_per_m_K2_s": {"300 K": 12, "600 K": 14, "900 K": 13}, "doping_at_that_power_factor_per_cm3": {"300 K": 1e+21, "600 K": 1e+21, "900 K": 1e+21}, "seebeck_coefficient_at_that_power_factor_microvolt_per_K": {"300 K": -190, "600 K": -244, "900 K": -264}, "gap_of_these_bands_eV": 4.3}, "ground_state": {"method": "r²SCAN", "program": "dft", "energy_above_hull_meV_per_atom": 0, "magnetic_order": "none"}, "notes_on_the_results": {"notes": ["The electrons are so heavy that they may hop rather than move in bands, which the calculation assumes.", "The bands are r²SCAN's, corrected by a fit to HSE06's own levels at 36 k-points. Near the edges the fit misses a point that is left out of it by about 2 meV, on average.", "The bands have a gap of 4.30 eV, against a gap of 2.98 eV in r²SCAN with spin–orbit coupling.", "Within 0.3 eV of their bottom, the conduction bands have minima at Γ (one valley), at the zone-boundary point k = (0.5, 0, 0.5) (3 valleys, 0.06 eV higher), at Γ (one valley, 0.07 eV higher), at a point near k = (0.02, 0, 0.42) (2 valleys, 0.12 eV higher) and further off at other points. Here k is in the reciprocal axes of the conventional cell. Valleys with a barrier of under 15 meV between them count as one.", "The highest power factor is sought among the dopings of 10¹⁷ to 10²¹ per cm³ that give the coefficient the carriers' own sign, and leave the Fermi level within 0.5 eV of the gap. At 300, 600 and 900 K it is still rising at one of those limits."]}, "run_times": {"this_property": ["r²SCAN+SOC single point with band energies, 4 runs (22 atoms, 32 k-points): from 13 s (bands at 6 k-points) to 37 s (bands at 48 k-points) on 16 vCPUs (AMD EPYC), summing to 80 s.", "Gaussian-process model of a hybrid's correction to the bands, 3 runs: 1 s each on 4 vCPUs (AMD EPYC), summing to 3 s.", "HSE06+SOC single point with band energies, 5 runs (22 atoms, 3×3×3 k-mesh, bands at 6 k-points, light settings): 91 s to 4.3 min each on 32 vCPUs, summing to 13 min.", "BoltzTraP2, band interpolation and Boltzmann transport (22 atoms, 16 bands, 41 irreducible k-points): 4 s on 4 vCPUs (AMD EPYC).", "BoltzTraP2, band interpolation and search for valleys (22 atoms, 16 bands, 41 irreducible k-points): 2 s on 4 vCPUs (AMD EPYC).", "Together these used 7.5 vCPU-hours."]}}